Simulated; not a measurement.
{"formula": "Ca3Ga8Al3", "space_group": "Immm", "property": "electric field gradients and quadrupole couplings", "method": {"name": "r²SCAN", "program": "dft", "known_error": "In our tests on 74 crystals, 83 quadrupole couplings of various elements lay typically 10% from the measured ones, and within 25% four times in five, though small ones can be far off."}, "notes": ["The gradients are for atoms at rest. Vzz is the tensor's principal value of largest size. A coupling is the size of eQVzz/h, for the isotope's tabulated quadrupole moment Q (Stone, IAEA, INDC(NDS)-0833, 2021). A site's number counts its element's sites in the structure's order."], "caution": "Some of these results are doubtful; see the notes after them.", "values": {"sites": {"Ca1": {"Vzz_1e21_V_per_m2": 0.54, "asymmetry": 0.25, "isotope": "43Ca", "quadrupole_coupling_size_MHz": 0.536, "highest_NQR_line_MHz": 0.114}, "Ca2": {"Vzz_1e21_V_per_m2": 0.81, "asymmetry": 0.72, "isotope": "43Ca", "quadrupole_coupling_size_MHz": 0.8, "highest_NQR_line_MHz": 0.162}, "Ga1": {"Vzz_1e21_V_per_m2": 3.67, "asymmetry": 0.8, "isotope": "69Ga", "quadrupole_coupling_size_MHz": 15.2, "highest_NQR_line_MHz": 8.36}, "Ga2": {"Vzz_1e21_V_per_m2": 0.54, "asymmetry": 0.29, "isotope": "69Ga", "quadrupole_coupling_size_MHz": 2.23, "highest_NQR_line_MHz": 1.13}, "Al1": {"Vzz_1e21_V_per_m2": 0.72, "asymmetry": 0.91, "Vzz_axis": "along b", "isotope": "27Al", "quadrupole_coupling_size_MHz": 2.55, "highest_NQR_line_MHz": 0.684}, "Al2": {"Vzz_1e21_V_per_m2": -1.31, "asymmetry": 0.48, "Vzz_axis": "along b", "isotope": "27Al", "quadrupole_coupling_size_MHz": 4.64, "highest_NQR_line_MHz": 1.34}}}, "structure": {"cell": {"a": 4.253, "b": 9.823, "c": 12.948}, "sites": [["Ca", "2a", 0, 0, 0], ["Ca", "4i", 0, 0, 0.3072], ["Ga", "8l", 0, 0.2812, 0.143], ["Ga", "8l", 0, 0.3708, 0.3399], ["Al", "2d", 0.5, 0, 0.5], ["Al", "4h", 0, 0.206, 0.5]], "relaxed_in": "r²SCAN", "starting_structure": "a calculated one from the Alexandria database"}, "ground_state": {"method": "r²SCAN", "program": "dft", "energy_above_hull_meV_per_atom": 47, "magnetic_order": "none"}, "notes_on_the_results": {"notes": ["At Al1, a coarser mesh of k-points changes the gradient by 9%.", "By Löwdin's projections, Al1's p orbital along the axis of Vzz holds 0.62 electrons, and the two across it 0.71 each on average; Al2's p orbital along the axis of Vzz holds 0.77 electrons, and the two across it 0.64 each on average. These counts move charge from anions to cations, so they compare only between sites with like neighbours, and to about 0.03 electron. In our tests an imbalance of under 0.2 electron followed the gradient poorly.", "At Ca1, Ca2, Ga1 and Ga2, a coarser mesh of k-points may change the gradient by up to a quarter, or by 0.04 × 10²¹ V/m² where it is small.", "Where the asymmetry is near 1, Vzz's sign and axis say little."]}, "run_times": {"this_property": ["r²SCAN single point with electric field gradients, 2 runs (14 atoms): 9 s (324 k-points) and 15 s (675 k-points) on 16 vCPUs (AMD EPYC).", "r²SCAN single point (14 atoms, 324 k-points): 17 s on 16 vCPUs (AMD EPYC).", "Together these used 11 vCPU-minutes."]}}